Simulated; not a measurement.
{"formula": "CH4LiN3", "space_group": "P2_1/c", "property": "lattice thermal conductivity", "of": {"temperature_K": 600}, "method": {"name": "the phonons' Boltzmann equation with three-phonon, four-phonon and isotope scattering, and wave-like tunnelling between branches, on forces from r²SCAN+rVV10", "program": "The DFT code, phono3py 4.13 and FourPhonon 1.3, with our own scripts for the force constants", "known_error": "In our tests near 300 K, some in PBEsol, crystals that were too anharmonic for this method or had imaginary modes came out at 0.3 to 4 times the measured value."}, "notes": ["An element's sites are numbered in the order in which the structure lists them.", "Wavevectors q are in the reciprocal axes of the conventional cell.", "The remaining notes are on the crystal's structure and ground state.", "The gap in r²SCAN+rVV10 is typically 20 to 30% too narrow, by our tests."], "caution": "Some of these results are doubtful; see the notes after them.", "structure": {"cell": {"a": 7.145, "b": 4.473, "c": 8.98, "beta": 102.9}, "sites": [["Li", "4e", 0.1498, 0.1202, 0.4806], ["C", "4e", 0.2502, 0.6297, 0.699], ["N", "4e", 0.1184, 0.6593, 0.1554], ["N", "4e", 0.3136, 0.0131, 0.0803], ["N", "4e", 0.3194, 0.5487, 0.8437], ["H", "4e", 0.0889, 0.565, 0.251], ["H", "4e", 0.3163, 0.631, 0.4912], ["H", "4e", 0.4244, 0.1075, 0.3493], ["H", "4e", 0.4389, 0.1284, 0.1151]], "relaxed_in": "r²SCAN+rVV10", "starting_structure": "a measured one from the Crystallography Open Database"}, "values": {"conductivity_W_per_m_K": null}, "ground_state": {"method": "r²SCAN+rVV10", "program": "dft", "energy_above_hull_meV_per_atom": 10, "magnetic_order": "none"}, "notes_on_the_results": {"notes": ["The conductivity isn't settled, since the calculation gives its phonons a mean width of 14.4% of their frequencies, which is too wide for the method, whose limit is 8%. That width may be the method's error, since the crystal has stiff bonds, with phonons up to 3468 cm⁻¹, and where such bonds swing, as in a molecular ion, this method can overstate four-phonon scattering. Without four-phonon scattering, whose calculated rates are unsure once they are so high, the mean width would be 3.1%. The fitted force constants give no imaginary phonon.", "Much of the heat would pass by tunnelling between modes, which this method overestimates in a crystal of weakly bound layers, chains or molecules. The solution itself came to 2.40 W/(m K), as a mean over directions. That and the figures below may be far off, and count as no values. In our tests, crystals that were too anharmonic mostly came out at 0.4 to 0.9 times their measured conductivities, but CuI at 4 times. The force constants were fitted to the forces in 70 randomly displaced supercells, with Born charges found by perturbation theory with r²SCAN.", "By direction, the solution came to 2.24 W/(m K) along a, 2.55 along b and 2.49 along c, and its principal values are 2.09, 2.55 and 2.56. The lowest lies 22° from the normal to b and c. The lowest isn't settled, since much of it is tunnelling between modes, which this method overestimates across weakly bound layers or chains.", "The heat capacity is 3.42 MJ/(m³ K). In displacements as large as classical thermal motion's, the cubic forces are 21% of the harmonic ones. The strongest bonds set that figure, which says little of a loosely held atom. Over all the modes, most of which carry little heat, the phonons' widths are on average 14.4% of their frequencies, and would be 3.1% without four-phonon scattering. Four-phonon collisions make 38% of the scattering of those that carry the heat.", "Half of the heat is carried by phonons below 69 cm⁻¹, and nine tenths below 154, in a spectrum that reaches 3468 and whose widest gap runs from 1693 to 3151. Half is carried by free paths of over 6.1 nm, in modes that hold 0.66% of the heat capacity. Half is carried by phonons that are faster than 3.2 km/s, and half by those that live longer than 1.6 ps. These medians follow whichever modes still carry the heat, so more scattering can raise them.", "By frequency, 18% of the heat is carried below 50 cm⁻¹, and from there, in steps of 25 cm⁻¹, the shares are 37, 20, 8, 6, 3, 2 and 1%, with 5% above 225. By branch, counted from the lowest at each wavevector, the first 6 carry 23, 28, 23, 4, 5 and 1%, and the other 102 together 16%.", "These are the 8 modes with the largest shares of the heat on this mesh of 105 wavevectors, each with its number of equivalent wavevectors, its frequency, speed and lifetime, and their joint share: branch 3 at q = (0, 1/7, 0), ×2, 58 cm⁻¹, 5.2 km/s, 6.7 ps, 8.9%; branch 2 at q = (1/5, 1/7, 0), ×4, 51 cm⁻¹, 3.6 km/s, 4.2 ps, 4.4%; branch 3 at q = (1/5, 0, 0), ×2, 51 cm⁻¹, 5.2 km/s, 3.5 ps, 3.8%; branch 2 at q = (0, 1/7, 0), ×2, 48 cm⁻¹, 4.3 km/s, 4.2 ps, 3.7%; branch 3 at q = (0, 0, 1/3), ×2, 85 cm⁻¹, 5.7 km/s, 1.6 ps, 3.1%; branch 2 at q = (1/5, 0, 0), ×2, 37 cm⁻¹, 3.8 km/s, 4.9 ps, 2.9%; branch 1 at q = (1/5, 0, 0), ×2, 29 cm⁻¹, 2.9 km/s, 7.8 ps, 2.6%; branch 3 at q = (1/5, 1/7, 0), ×4, 84 cm⁻¹, 4.6 km/s, 1.4 ps, 2.5%. The modes nearest Γ also stand for the longer waves that the mesh misses, so their shares, and those of the lowest frequencies, depend on the mesh. The four-phonon rates are sampled at random, so the lifetime and share of a mode that is scattered mostly that way can be far off.", "It would be 39% higher without four-phonon scattering, the same with one isotope of each element, and the same by relaxation times, which treat every collision as resisting the flow. Tunnelling between modes gives 57% of it, or 1.4 W/(m K), which is left out of the shares of the heat above. Our own correction for the longest sound waves, which phono3py's mesh samples poorly, gives 9% of the conductivity. In grains of 100 nm, whose walls scatter every phonon, it is 2.30 W/(m K), or 96% as much. That includes 1.4 W/(m K) of tunnelling, which was calculated again with the walls' scattering added to the modes' widths. Of the heat in those grains, tunnelling aside, half is carried below 72 cm⁻¹ and nine tenths below 164, and the lowest three branches carry 71%. Tunnelling isn't calculated again for the mean values without four-phonon scattering and with one isotope of each element, but is held at 1.4 W/(m K).", "By the fitted force constants, the lowest optical mode at Γ is 111 cm⁻¹, moving the atoms mostly along a, with 74% of its kinetic energy on N (30% on N1 and 24% on N2) and 15% on Li; and the lowest mode of the waves that double the cell, at q = (1/2, 0, 0), is 57 cm⁻¹, moving the atoms mostly along c, with 64% of its kinetic energy on N (23% on N1 and 21% on N3), 18% on C and 12% on Li. A mode can be low because its atoms are heavy, so these shares needn't show which atom is held most loosely.", "At 600 K its phonons are strongly damped. Heat then also shifts their frequencies, which is left out, and can change the value by a third or more. The widths and the four-phonon share may be too high, and the conductivity too low, since the crystal has stiff bonds, with phonons up to 3468 cm⁻¹, and where such bonds swing, as in a molecular ion, this method can overstate four-phonon scattering. Hydrogen's zero-point motion is large, and its effect on the force constants is left out. In our test, r²SCAN gave LiH 1.5 times its measured conductivity, and NaH 3 times a pressed pellet's.", "A separate calculation of its harmonic spectrum, by frozen waves, found no imaginary mode at its own wavevectors."]}, "run_times": {"this_property": ["Drawing of randomly displaced supercells: 5 s on 4 vCPUs (AMD EPYC).", "r²SCAN+rVV10 single point, 74 runs: from 5 s (144 atoms, 4 k-points) to 18 s (180 atoms, 2×2×2 k-mesh) on 16 vCPUs (AMD EPYC), summing to 12 min.", "r²SCAN DFPT permittivity and Born charges with their ground state (36 atoms, 36 k-points, further k-points of its own for the field's response): 15 s on 16 vCPUs (AMD EPYC).", "phono3py and FourPhonon, phonon Boltzmann transport with three-phonon scattering and randomly sampled four-phonon processes, after a fit of force constants to given forces (36 atoms, 105 three-phonon q-points): 17 min on 16 vCPUs (AMD EPYC).", "Together these used 7.9 vCPU-hours."]}}